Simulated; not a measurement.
{"formula": "Rb2LiNbSe4", "space_group": "Fddd", "property": "orbital make-up of the electronic states", "method": {"name": "r²SCAN+rVV10, with Löwdin's projections of the states", "program": "our DFT code", "known_error": "In our tests on 61 crystals, our DFT code and VASP agreed within 0.05 eV on a centre and 1 point on a share nine times in ten, but another choice of orbitals often changes a share by 10 to 60% of itself, and typically moves a centre by 0.1 eV, or by 0.3 for an early metal's d and 0.7 for a metal's p."}, "notes": ["Our DFT code projects the states on free atoms' orbitals, made orthogonal by Löwdin's method, and our own script averages over energy, so counts and shares are approximate.", "A shell's centre is the mean energy of the middle 80% of its filled states, over all its element's atoms, and its marks are the means around their 10% and 90% points. Its count includes its share of the bonds, so a formally empty shell has one too.", "Energies are from the valence-band top, and states are counted down to −17 eV. A shell may have gaps between its marks, so its centre is a mean and needn't be a level. Weight in a distant band can pull a mark far out, and the centre too.", "The shares of the highest filled and the lowest empty state are means over any states that are degenerate with them. Those within 0.3 eV can differ, since a flatter band nearby can outweigh that state.", "The rest of the states lies in shells that aren't named, such as most elements' outer s, or in no orbital, as between the atoms. Most metals' empty p shells aren't projected on, so their neighbours' counts and shares take in part of that weight.", "These states are calculated without spin–orbit coupling, which would split Rb 4p and Se 4p.", "The remaining notes are on the crystal's structure and ground state.", "The gap in r²SCAN+rVV10 is typically 20 to 30% too narrow, by our tests."], "values": {"filled_shells": {"Rb 4p": {"electrons_per_atom": 6.0, "centre_eV": -10.65, "lower_mark_eV": -10.8, "upper_mark_eV": -10.5}, "Nb 4d": {"electrons_per_atom": 4.0, "centre_eV": null, "lower_mark_eV": null, "upper_mark_eV": -1.7}, "Se 4p": {"electrons_per_atom": 4.7, "centre_eV": -1.71, "lower_mark_eV": -2.8, "upper_mark_eV": -0.5}}, "shares_within_0.3_eV_of_the_valence_band_top_percent": {"Se 4p": 96, "Nb 4d": 1, "the rest": 2}, "shares_within_0.3_eV_of_the_conduction_band_bottom_percent": {"Nb 4d": 64, "Se 4p": 26, "the rest": 10}, "shares_of_the_highest_filled_state_percent": {"Se 4p": 96, "Nb 4d": 2, "the rest": 2}, "shares_of_the_lowest_empty_state_percent": {"Nb 4d": 68, "Se 4p": 20, "the rest": 12}}, "structure": {"origin_choice": 2, "cell": {"a": 6.035, "b": 13.638, "c": 24.532}, "sites": [["Rb", "16g", 0.125, 0.125, 0.3026], ["Li", "8a", 0.125, 0.125, 0.125], ["Nb", "8b", 0.125, 0.125, 0.625], ["Se", "32h", 0.1104, 0.273, 0.82]], "relaxed_in": "r²SCAN+rVV10", "starting_structure": "a calculated one from the Alexandria database"}, "ground_state": {"method": "r²SCAN+rVV10", "program": "our DFT code", "energy_above_hull_meV_per_atom": 23, "magnetic_order": "none"}, "notes_on_the_results": {"notes": ["Part of Nb 4d lies far down, among the s bands, which pull its lower mark down to −6.8 eV, and can pull its centre too, which comes out at −2.36 eV, so neither is given as a value.", "The highest energy at which Rb 4p holds most of the states is −10.45 eV, and the next band begins 7.25 eV above that.", "The remaining notes are on the crystal's structure and ground state.", "The crystal lies 23 meV per atom above another structure of this formula, one built by analogy with a form of Cs₂LiNbSe₄, in space group Fddd too but with its atoms arranged differently."]}, "run_times": {"this_property": ["Our DFT code, r²SCAN+rVV10 single point with density of states (16 atoms, 5×5×5 k-mesh, 11×11×11 k-mesh for the density of states): 42 s on 16 vCPUs (AMD EPYC)."]}}